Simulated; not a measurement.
{"fragment": "SiH3CH3", "formula": "SiCH6", "covered_by": "N(CH3)2*, 5 in the cell, or 4.0 a nm²", "face": "tetragonal MoSi₂(112)", "about": "Part of a network of reactions for the thermal atomic layer deposition of MoSi2 on itself. The slab was cut from the crystal at rev-vdW-DF2's lattice (a = 3.215, c = 7.867 Å), and is 8.3 Å thick, with its lowest 57% of atoms held and Si outermost. In rev-vdW-DF2 it had the lowest surface energy of 19 endings of 9 low-index faces that aren't polar, each in its smallest cell, at chemical potentials midway between those of the film's equilibria with its two neighbouring solids. In rev-vdW-DF2's tests of this slab with Cl, CO and an adatom, a finer k-mesh than the energies' moved an energy of adsorption by up to 0.02 eV (1.8%), a wider cell (where the site was the same) by 0.03 eV (2.3%), and more held layers by 0.09 eV (7.4%), where the percentages are of those energies' mean size. Its outer atoms shift off their symmetric places, in patterns that lie within 0.02 eV a cell of one another. The film is taken to be this form of the crystal, though it may grow in another, or be amorphous.", "method": "Plane-wave PAW DFT in our DFT code. rev-vdW-DF2 made the structures and vibrations, from starts that learned potentials proposed, and r²SCAN+rVV10, optB88-vdW and RPBE are single points on those structures. optB88-vdW is close kin to rev-vdW-DF2, so their agreement shows little. RPBE has no dispersion, so it binds large fragments too weakly, to the slab and to each other. A star marks what is adsorbed. Energies are electronic, with no zero-point energy unless they say so. PET-MAD ran with D3 dispersion. The slab is Mo24Si60, with its lowest 48 atoms held, in a cell of 1.24 nm² by 27.5 Å, with a dipole correction. Its k-mesh is 2×2 shifted for structures and 3×3 for energies, which are extrapolated from a Gaussian smearing of 0.2 eV. Each energy had a search for lower electronic states. rev-vdW-DF2's also tested for a magnet, and the other methods have spin only where it found one. In a bond or a structure the slab's atoms are marked (s) and the layer's (l), and z is from the slab's highest atom under the layer alone. Atoms count as bonded within 1.22 times the sum of their covalent radii plus 0.1 Å, and hollows of different stacking aren't told apart. Wavenumbers are with the slab held still, so by the reduced mass the stretch of a bond to one of its atoms is too low, by up to about half where that atom is much the lighter. The layer is held still too, so the stretch of a heavy atom's bond to one of its light atoms can be several times too low. The layer's copies are spectators, and whatever the equation names is added to them. Every structure has that same count, which stay whole on the slab but are arranged anew, and its energy is taken against the layer alone, as its own search arranged it, which needn't be the lowest way. What is added can squeeze the spectators into the rest of a small cell, which can cost more than on a wide face at this coverage. Only a metal atom that is added, bare or in a complex, may bond to spectators, and not if one of its ligands is their like. Any other bond to one counts as another species, and so as another step. Whether such a layer would form, or last at a process's temperature, isn't tested here.", "the_layer_alone_in_rev-vdW-DF2": {"copies_by_their_bonds": {"N to 1 Si": 5}}, "known_errors": ["Against 9 binding energies of H, O and small molecules on Ru, Rh and Ir, derived from measurements, the mean absolute error was 0.33 eV (29% of the mean size) in rev-vdW-DF2, 0.49 (43%) in r²SCAN+rVV10, 0.33 (29%) in optB88-vdW and 0.29 (25%) in RPBE. In rev-vdW-DF2, all of them were too strong. RPBE's error is mostly that of NH₃ and two alkanes, which it binds too weakly or not at all. In rev-vdW-DF2, 7 differences between them of over 0.2 eV (0.61 on average) were 25% off, and 100% had the right sign. So rev-vdW-DF2 missed our pass mark (0.2 eV and 25%, with differences under 50% off and 85% right in sign). Trends between faces are barely tested. No measured case had a halogen, a precursor or a large ligand, or was on Mo or a compound.", "That check is of clean faces. Among spectators only two values were checked, water's binding among O on Ru and CO's barrier to burning among O on Rh (with 0.44 of a layer, against the measured 0.5), and the mean absolute error was 0.18 eV (20% of the mean size) in rev-vdW-DF2, 0.33 (37%) in r²SCAN+rVV10, 0.18 (21%) in optB88-vdW and 0.27 (30%) in RPBE. These are too few for a pass.", "A lower arrangement may exist. A fragment that is no step's reactant has seldom had such a start.", "Of 161 random states and tops on covered faces, a search twice as long from another seed found one lower by over 0.1 eV for 29 (18%), by 1.12 eV at most, and only a higher one for 25. It found one for 1 of the 2 that had none.", "In 14 random cases with no spin in the narrower cells, VASP's r²SCAN+rVV10 gave the saddles' heights over their two ends within 0.008 eV of this program's on average (1.0% of their mean size), and 0.04 eV at worst."], "search": "The learned potential PET-MAD relaxed 56 starts, and then 32 changes to the lowest. The starts brought the free molecule down onto the layer or into a hole in it, or took its poses from the clean face, so a lower form may lie behind a barrier. Another learned potential relaxed the lowest again. DFT relaxed 5 of the proposed structures.", "reaction": "SiH3CH3(g) → SiH3CH3*", "its_energy_eV": {"covered": {"rev-vdW-DF2": -0.29, "r²SCAN+rVV10": -0.31, "optB88-vdW": -0.4, "RPBE": 0.2, "range": "0.60 eV, 200% of their mean size (0.11 eV without RPBE)", "signs": "differ, but only by RPBE's"}, "clean": {"rev-vdW-DF2": -0.32, "r²SCAN+rVV10": -0.32, "optB88-vdW": -0.38, "RPBE": 0.14}}, "rise_from_the_clean_face_eV": {"rev-vdW-DF2": 0.02, "r²SCAN+rVV10": 0.01, "optB88-vdW": -0.03, "RPBE": 0.06, "range": "0.09 eV, of values near zero (0.05 eV without RPBE)", "signs": "too near zero to tell"}, "in_rev-vdW-DF2": {"bonded": "it lies clear of the slab", "bonded_on_the_clean_face": "no bond to the slab", "bonds_to_the_slab_Å": "none, and the nearest contact is 3.21 Å", "own_bonds_Å": {"C1–H2": 1.1, "C1–H3": 1.1, "C1–H4": 1.1, "C1–Si5": 1.88, "Si5–H6": 1.5, "Si5–H7": 1.5, "Si5–H8": 1.49}, "bader_charge_e": -0.0, "bader_charges_e": {"C1": -0.71, "H2": 0.01, "H3": 0.01, "H4": 0.01, "Si5": 2.66, "H6": -0.66, "H7": -0.66, "H8": -0.66}, "work_function_eV": {"the_layer_alone": 3.76, "with_it": 3.68}, "wavenumbers_cm-1": "30 40 54 74 93 131 231 511 522 682 857 857 906 926 930 1244 1412 1413 2123 2150 2153 2950 3023 3026", "to_the_nearest_spectators_Å": ["Si5–H(l) 3.10", "Si5–H(l) 3.37", "H7–H(l) 3.48"], "structure_Å": "C1 0.00 0.00 5.47; H2 -0.44 -0.96 5.16; H3 -0.24 0.15 6.54; H4 1.09 -0.08 5.38; Si5 -0.66 1.42 4.43; H6 -0.31 1.22 2.99; H7 -2.15 1.51 4.55; H8 -0.07 2.72 4.88; H(l) -1.80 3.25 2.20; H(l) 0.78 -1.10 2.73; H(l) -5.29 0.79 3.25"}, "run_times": ["a search for a fragment's layers with the learned potential PET-MAD (165 atoms): 3,953 s on 16 vCPUs (AMD EPYC).", "anneals by molecular dynamics, and relaxations with a learned potential, and not DFT (129 atoms): 100 s on one shared H100.", "relaxations with a learned potential, and not DFT, 2 runs (129 to 137 atoms): 2 s each on one shared H100.", "rev-vdW-DF2 relaxation of a slab in our DFT code, 10 runs (129 to 137 atoms): 160 to 684 s each on 16 vCPUs (AMD EPYC, Intel Xeon).", "rev-vdW-DF2 single point on a slab in our DFT code, with a search for lower electronic states, 4 runs (129 to 137 atoms): 46 to 996 s each on 16 vCPUs (AMD EPYC, Intel Xeon).", "a search for a fragment's poses with the learned potential PET-MAD (92 atoms): 334 s on 16 vCPUs (AMD EPYC).", "a search for a fragment's poses among spectators with the learned potential PET-MAD (137 atoms): 963 s on 16 vCPUs (AMD EPYC).", "r²SCAN+rVV10 single point on a slab in our DFT code, with a search for lower electronic states, 2 runs (129 to 137 atoms): 141 to 158 s each on 16 vCPUs (AMD EPYC).", "optB88-vdW single point on a slab in our DFT code, with a search for lower electronic states, 2 runs (129 to 137 atoms): 57 to 152 s each on 16 vCPUs (AMD EPYC, Intel Xeon).", "RPBE single point on a slab in our DFT code, with a search for lower electronic states, 2 runs (129 to 137 atoms): 40 to 55 s each on 16 vCPUs (AMD EPYC).", "rev-vdW-DF2 force constants of an adsorbate by finite differences in our DFT code, 2 runs (137 atoms): 280 to 331 s each on 16 vCPUs (AMD EPYC)."]}